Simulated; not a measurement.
{"formula": "Mg6GeO8", "space_group": "Fm-3m", "property": "point defect", "of": {"defect": "Sb on Ge's site"}, "method": {"name": "r²SCAN supercell at one k-point, searched from several starting structures in PBEsol, relaxed in VASP, given its energies by single points in our DFT code, corrected for its size, and set against HSE06's band edges", "program": "VASP 6.6.1 for the supercells' structures, with our DFT code for their energies, our DFT code for the band edges and the permittivity, and pydefect 0.10.1 for the correction", "known_error": "Twenty donors' levels were 0.15 eV from measured ones on average, but the seven deeper than 0.1 eV were 0.4 off and the worst 1.4; formation energies were 0.5 eV off for Schottky and Frenkel pairs, nearly all in halides, and a like calculation of neutral oxygen vacancies was 0.8 eV off. All those tests but the oxygen vacancies' had VASP's energies for the supercells, and not our DFT code's. The cells weren't relaxed again in our DFT code, which would usually change the energies only slightly."}, "notes": ["Charges from +1 to −1 were calculated, in a supercell of 90 atoms whose images lie 10.3 Å apart. There, at one mean-value k-point, away from Γ, VASP relaxed eight defect structures with PBEsol, and then, with r²SCAN, the best at each charge that the defect held. A relaxation stops, often at its first step in the second functional, once it is predicted to gain under 4 meV more in the first or 8 meV in the second, and that gain is counted. One that runs out of steps may have up to 50 meV left. The size correction (after Kumagai and Oba) uses a static permittivity of 8.7.", "The remaining notes are on the crystal's structure and ground state.", "The gap in r²SCAN is typically 20 to 30% too narrow, by our tests."], "caution": "Some of these results are doubtful; see the notes after them.", "structure": {"cell": {"a": 8.386}, "sites": [["Mg", "24d", 0, 0.25, 0.25], ["Ge", "4a", 0, 0, 0], ["O", "8c", 0.25, 0.25, 0.25], ["O", "24e", 0.2274, 0, 0]], "relaxed_in": "r²SCAN", "starting_structure": "a calculated one from the Alexandria database"}, "values": {"host_band_gap_eV": 6.18, "stable_charges": null, "transition_levels": [{"charges": "+1/0", "above_valence_band_eV": null, "below_conduction_band_eV": null}, {"charges": "0/-1", "above_valence_band_eV": null, "below_conduction_band_eV": null}], "formation_energy_with_fermi_level_at_valence_band_top_eV": {"+1": -2.74, "0": null, "-1": 8.07}, "formation_energy_with_fermi_level_in_mid_gap_eV": 0.35, "growth_for_these_energies": {"favours_the_defect": "most", "chemical_potentials_from_elements_at_0_K_eV": {"Sb": -0.41, "Ge": -1.67}, "in_equilibrium_with": ["the phases into which the crystal would decompose, in its place", "solid MgO from the Materials Project", "solid Mg₄Sb₂O₉ from Alexandria", "solid MgSb₂O₄ from the Materials Project"]}, "unpaired_electrons": {"+1": 0, "0": 1, "-1": 0}}, "ground_state": {"method": "r²SCAN", "program": "our DFT code", "energy_above_hull_meV_per_atom": 11, "magnetic_order": "none"}, "notes_on_the_results": {"notes": ["Aligned by the mean electrostatic potential, HSE06's valence-band top lies 0.83 eV below r²SCAN's, and its conduction-band bottom 0.21 eV above r²SCAN's, whose gap is 5.15 eV with the supercell's settings. Unless it is said below, a deep level stays put while those edges move, so its depth changes by that edge's shift.", "The formation energies and levels are from single points in our DFT code with r²SCAN, at the same k-point, on the structures that VASP relaxed: the perfect cell's and the defect's at charges of +1, 0 and −1, and also as the trapped electron distorts it. The elements' energies are our DFT code's too, as the chemical potentials are. The structures, the spins, the orbitals that decide which states count and the relaxation that follows a capture are VASP's. So are r²SCAN's own gap and band edges above.", "The charges' crossing (+1/−1) lies 5.40 eV above the valence-band top.", "At a charge of +1, it has 6 O at 1.98 Å, where Ge had 6 O at 1.91 Å. At a charge of −1, it has 6 O at 2.22 Å, where Ge had 6 O at 1.91 Å. At a charge of 0 the defect has the localised electron. 32% of its orbital is on one Sb, with 64% in all on six O nearby. The Sb's 6 bonds to O, of 1.98 Å, lengthen by 0.12 Å.", "These energies put the crystal 11 meV per atom above its competing phases of other formulas, which is within the functional's error, so it is taken as level with them, which narrows the chemical potentials' range or fixes them.", "The following capture's numbers are only for information, and aren't settled, since the energy of one of its two charges isn't. At a charge of 0 the defect can capture a hole from the valence-band top, which frees 4.64 eV. The atoms then move, by 1.2 amu^½ Å in mass-weighted distance, and give 1.56 eV to phonons, so the emission peaks at 3.08 eV. Of that relaxation, 0.44 eV is the correction for the cell's size, mostly for the ions' polarisation beyond it. The motion and its forces are only those within the cell. By the forces that set off that motion, the phonons' mean energy is 72 meV, and so the Huang–Rhys factor is 22. That makes the band 0.79 eV wide at half its height in the cold, and 0.84 eV at 300 K. The two states' parabolas cross 1.5 eV up, which is the classical barrier to capture without light. Any error in HSE06's gap passes into these energies.", "At a charge of 0 the electron is loosely trapped. In our tests such ones came out up to 1.1 eV deeper than in HSE06, so that charge's energy and levels aren't settled.", "These numbers aren't settled, and are only for information. The charges that came out stable are +1, 0 and −1. With the Fermi level at the valence-band top, the formation energy came out at 1.90 eV at a charge of 0. A localised carrier's energy is from an orbital of the distorted cell without it, and moves with its band edge from r²SCAN to HSE06. Counted from the valence-band top, the runs put the level (+1/0) at 4.64 eV and the level (0/−1) at 6.17 eV.", "O₂ is taken as no richer than at 1000 K and 1 bar, and all else is at 0 K. With the Fermi level less than 2.74 eV above the valence-band top its energy is below zero, so it would form until it had pushed the Fermi level back.", "Only the nearest neighbours are listed, so longer bonds may be left out. HSE06 often makes so wide a gap too narrow, by a few tenths of an eV or, in the widest, by over 2 eV, so levels may lie further from one edge or both than is given, and one just inside the true gap may be missed. The edges' error also passes into the formation energies of charged states, and of those with a shallow or localised carrier."]}, "run_times": {"this_property": ["Our DFT code, r²SCAN single point, 6 runs: from 4 s (15 atoms, 4×4×4 k-mesh) to 2.6 min (90 atoms, 1 k-point, spin-polarised) on 4 vCPUs, summing to 7.4 min.", "Our DFT code, HSE06 single point with band energies (15 atoms, 4×4×4 k-mesh, bands at 1 k-point): 19 s on 16 vCPUs (AMD EPYC).", "Our DFT code, r²SCAN single point with band energies, 2 runs (15 atoms, 5×5×5 k-mesh): 4 s (bands at 4 k-points) and 7 s (bands at 16 k-points) on 4 vCPUs.", "Our DFT code, r²SCAN DFPT Γ-point phonons, permittivity and Born charges with their ground state (15 atoms, 4×4×4 k-mesh, further k-points of its own for the field's response): 16 s on 16 vCPUs (AMD EPYC).", "pydefect, finite-size charge corrections, 13 runs: 2 to 4 s each on 4 vCPUs (AMD EPYC), summing to 38 s.", "Its runs, timed or not, include those on the perfect crystal, and any on an element, but not those behind its hull of competing phases."]}}